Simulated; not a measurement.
{"formula": "Rb3La3ZrSe8", "space_group": "R-3m", "property": "relaxed structure and formation energy", "method": {"name": "r²SCAN+rVV10", "program": "dft"}, "notes": ["A learned potential took the relaxation's first steps, and DFT finished it. No distortion of lower symmetry was looked for, except any that an order of spins or orbitals brings, so the crystal may be unstable against one.", "The hull is built from a list of measured and predicted phases of these elements, in the same method. Most of those were relaxed by a learned potential and then loosely by DFT, which in a few left the potential's cell as it was.", "In our tests the cohesive energies of 22 transition metals missed by 0.4 eV per atom on average, and a compound carries its elements' errors in proportion.", "A label such as Se1 counts that element's sites, in the structure's order.", "Our list of phases has no other structure of this formula, so none was compared.", "The gap in r²SCAN+rVV10 is typically 20 to 30% too narrow, by our tests."], "structure": {"cell": {"a": 8.611, "c": 24.04}, "sites": [["Rb", "9d", 0.5, 0, 0.5], ["La", "9e", 0.5, 0, 0], ["Zr", "3a", 0, 0, 0], ["Se", "6c", 0, 0, 0.2645], ["Se", "18h", 0.1524, 0.8476, 0.0638]], "relaxed_in": "r²SCAN+rVV10", "before_relaxation": {"source": "a calculated one from the Alexandria database", "space_group": "R-3m", "cell": {"a": 8.668, "c": 24.43}, "sites": [["Rb", "9d", 0.5, 0, 0.5], ["La", "9e", 0.5, 0, 0], ["Zr", "3a", 0, 0, 0], ["Se", "6c", 0, 0, 0.2656], ["Se", "18h", 0.1528, 0.8472, 0.063]]}}, "values": {"formation_energy_eV_per_atom": -1.96, "energy_above_hull_meV_per_atom": 31, "cohesive_energy_eV_per_atom": 4.81, "band_gap_eV": 2.03, "gap_is_direct": true, "least_direct_gap_eV": 2.03, "density_g_per_cm3": 4.51, "volume_Å3_per_atom": 34.3, "magnetic_order": "none", "dimensions_of_bonding": 3, "is_polar": false, "nearest_neighbours_Å": {"Zr–Se": 2.74, "La–Se": 2.99, "Rb–Se": 3.42}, "neighbours": {"Rb": "6 Se (2 at 3.42 and 4 at 3.44 Å)", "La": "6 Se (2 at 2.99 and 4 at 3.02 Å) [LaSe₆ octahedron, angles 79 to 101°]", "Zr": "6 Se at 2.74 Å [ZrSe₆ octahedron]", "Se1": "3 La at 2.99 Å and 3 Rb at 3.42 Å", "Se2": "1 Zr at 2.74 Å, 2 La at 3.02 Å and 2 Rb at 3.44 Å"}, "lowest_mixture_of_other_formulas": [{"formula": "RbLaSe2", "space_group": "R-3m", "share_of_atoms": 0.533, "formation_energy_eV_per_atom": -2.088, "structure_is_from": "the Materials Project"}, {"formula": "La2ZrSe5", "space_group": "Pnma", "share_of_atoms": 0.267, "formation_energy_eV_per_atom": -2.102, "structure_is_from": "the Materials Project"}, {"formula": "Rb2ZrSe3", "space_group": "Cmcm", "share_of_atoms": 0.2, "formation_energy_eV_per_atom": -1.586, "structure_is_by_analogy": true}], "energy_above_that_mixture_meV_per_atom": 31}, "notes_on_the_results": {"notes": ["Through its 6 Se, La shares edges with 4 La and 2 Zr. Through its 6 Se, Zr shares edges with 6 La. That count leaves out Rb.", "The formation energy is relative to bcc Rb, double hcp La, ω-Zr (lower in r²SCAN+rVV10 than its usual form) and trigonal Se.", "No moments survive from a start with parallel spins.", "The band gap is direct, at Γ."], "on_the_method": {"known_error": "On compounds with a large volume per atom in our tests, it missed measured formation enthalpies by 0.06 eV per atom and volumes by 1.7% on average. Its competing phases and elements may have used any of our builds. Put on one zero, their energies agreed within 0.13 meV per atom in nine of ten, but about one magnetic run in fifty ended in another state."}}, "run_times": {"relaxation_and_ground_state": ["The learned potential PET-MAD, first guess at the structure, which DFT may not use (15 atoms): 12 s on 4 vCPUs (AMD EPYC).", "r²SCAN+rVV10 single point (15 atoms, 25 k-points, spin-polarised): 35 s on 4 vCPUs (Intel Xeon).", "r²SCAN+rVV10 single point (15 atoms, 108 k-points): 8 s on 16 vCPUs (AMD EPYC).", "r²SCAN+rVV10 relaxation (15 atoms, 25 k-points, 5 steps): 13 s on 16 vCPUs (Intel Xeon).", "r²SCAN+rVV10 single point with band energies (15 atoms, 25 k-points, bands at 28 k-points): 10 s on 16 vCPUs (Intel Xeon).", "r²SCAN+rVV10 single point with band energies (15 atoms, 25 k-points, bands at 3 k-points): 24 s on 4 vCPUs (Intel Xeon).", "Together these used 13 vCPU-minutes."]}}